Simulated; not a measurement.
{"formula": "Hf3ZrAu2", "space_group": "P4mm", "property": "optical response and colour of a metal", "method": {"name": "r²SCAN", "program": "dft", "known_error": "In our tests on 21 metals, its reflectance near 633 nm missed the measured one by 4 percentage points in the median, but by 19 to 28 in copper, TiN and AuAl₂, and in an earlier test by 38 in VN."}, "notes": ["The spectrum is that of independent particles, without local fields or spin–orbit coupling. The free electrons' damping isn't calculated, but taken as 0.1 eV. The transitions between bands are smeared by 0.1 eV, and their lifetimes, which would smooth peaks and dips, are left out.", "A reflectance is a flat surface's at normal incidence, and the colour is that of its mirror reflection in daylight. They and ε are means over polarisations. The film is free-standing and has that mean ε, and the sunlight is AM1.5G. The sphere is far smaller than the wavelength, and a value for a range is a mean over photon energy. The dip is the lowest clear local minimum from 390 to 750 nm, and its place is only rough.", "r²SCAN puts the filled d bands of Au too high, so any transitions from them begin too low, in a true metal by some tenths of an eV.", "The lowest plasmon is taken as the first energy at which ε₁ rises through zero with an ε₂ under 2, or under 5 if that zero is sharp. The strongest peak of energy loss can lie far higher. Over 8 eV ε₁ often grazes zero, so the plasmon can be many eV wide, and another zero could have counted. Its energy hasn't been tested against measurement."], "structure": {"cell": {"a": 3.244, "c": 11.699}, "sites": [["Hf", "1a", 0, 0, 0], ["Hf", "1a", 0, 0, 0.3208], ["Hf", "1b", 0.5, 0.5, 0.4958], ["Zr", "1b", 0.5, 0.5, 0.8207], ["Au", "1a", 0, 0, 0.6504], ["Au", "1b", 0.5, 0.5, 0.1587]], "relaxed_in": "r²SCAN", "starting_structure": "a calculated one from the Open Quantum Materials Database"}, "values": {"unscreened_plasma_energy_of_free_electrons_eV": 3.63, "least_unscreened_plasma_energy_over_polarisations_eV": 3.03, "polarisation_of_plasmon_and_onset": "across c", "lowest_plasmon_eV": 13.53, "interband_onset_eV": null, "reflectance_percent": {"450 nm": 52, "550 nm": 53, "633 nm": 53, "650 nm": 53}, "permittivity_at_633_nm": {"ε1": 4.0, "ε2": 20}, "dip_in_reflectance": {"wavelength_nm": 480, "reflectance_percent": 50}, "interband_ε2": {"0.5 eV": 38, "0.75 eV": 45, "1 eV": 35, "1.25 eV": 25, "1.5 eV": 27, "2 eV": 20, "3 eV": 19, "5 eV": 7.6}, "colour_CIELAB": {"L*": 77, "a*": 1, "b*": 0, "C*": 1}, "sunlight_absorbed_by_an_opaque_piece_percent": 44, "daylight_through_a_10_nm_film_percent": 22, "width_of_hyperbolic_range_eV": 0.0, "absorption_of_a_small_sphere_in_water_um2_per_um3": {"400 to 700 nm": 13, "700 to 1350 nm": 4.9}, "mean_interband_ε2_from_800_to_2500_nm": 34}, "ground_state": {"method": "r²SCAN", "program": "dft", "energy_above_hull_meV_per_atom": 1, "magnetic_order": "none"}, "notes_on_the_results": {"notes": ["The free electrons' plasma energy is 3.63 eV (3.9 across c and 3.0 along c). The plasmon is given for light polarised across c, where the crystal conducts best. That polarisation's ε₁ first rises through zero at 0.58 eV, but with an ε₂ of 30 that is too damped to count as a plasmon. The lowest zero that is sharp, or has little loss, is the plasmon at 13.53 eV.", "Up to 8 eV, the mean ε₂ of the transitions between bands has local peaks of 45 at 0.8 eV and 8.9 at 5.4 eV. For light polarised across c, the ε₂ of the transitions between bands is already over 1 at 0.3 eV, the lowest energy that is looked at, so no onset is given. A clear window, in which it stays under 1 just above the plasmon, is looked for only where the plasmon lies under 5 eV.", "At 633 nm, by axis, ε is 8.0 + 22i across c and −3.9 + 17i along c. Depending on the polarisation, it reflects 51% across c and 56% along c, a contrast of 5 points.", "The absorption of a small sphere of it in water has no strong, clear peak between 0.5 and 5 eV, but rises to 50 μm² per μm³ by 5 eV. The sphere's plasmon needs ε₁ near −3.5 and a small ε₂.", "From 0.73 eV to 2.12 eV, ε₁ is negative for one polarisation and positive for another, and that is the widest of several such stretches. But to count as hyperbolic it has to be larger in size than ε₂ in both, and no such range is 0.05 eV wide. Within that stretch it comes nearest at 1.88 eV, where ε is 7.0 + 21i across c and −5.3 + 20i along c."]}, "run_times": {"this_property": ["r²SCAN single point with independent-particle optics (6 atoms, 484 k-points, 242-point k-mesh for the optics, 121 bands, k·p interpolation between the k-points): 95 s on 4 vCPUs (AMD EPYC)."]}}